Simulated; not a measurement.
{"formula": "ThGa2", "space_group": "I4_1/amd", "property": "orbital make-up of the electronic states", "method": {"name": "r²SCAN, with Löwdin's projections of the states", "program": "our DFT code", "known_error": "In our tests on 61 crystals, our DFT code and VASP agreed within 0.05 eV on a centre and 1 point on a share nine times in ten, but another choice of orbitals often changes a share by 10 to 60% of itself, and typically moves a centre by 0.1 eV, or by 0.3 for an early metal's d and 0.7 for a metal's p."}, "notes": ["Our DFT code projects the states on free atoms' orbitals, made orthogonal by Löwdin's method, and our own script averages over energy, so counts and shares are approximate.", "A shell's centre is the mean energy of the middle 80% of its filled states, over all its element's atoms, and its marks are the means around their 10% and 90% points. Its count includes its share of the bonds, so a formally empty shell has one too.", "Energies are from the Fermi level, and states are counted down to −12 eV, or −17 for Th 6d, Ga 4s and Ga 4p. A shell may have gaps between its marks, so its centre is a mean and needn't be a level. Weight in a distant band can pull a mark far out, and the centre too.", "Densities of states are of both spins, and are converged to about 5%, except beside narrow peaks and in dips. Those at the Fermi level are averaged over about 0.1 eV, so beside a steep edge they take in its tail.", "The rest of the states lies in shells that aren't named, such as most elements' outer s, or in no orbital, as between the atoms. Most metals' empty p shells aren't projected on, so their neighbours' counts and shares take in part of that weight.", "The d shell of Th is wide enough to take in part of the neighbours' states, so its weight in the filled states and at the Fermi level can be too high.", "The f shell of Th is empty in the free atom, so its count is mixed in from other states, and its weight in the filled states and at the Fermi level depends much on the projection.", "These states are calculated without spin–orbit coupling, which would split Th 5f and Th 6d."], "structure": {"origin_choice": 2, "cell": {"a": 4.263, "c": 14.639}, "sites": [["Th", "4a", 0, 0.75, 0.125], ["Ga", "8e", 0, 0.25, 0.2917]], "relaxed_in": "r²SCAN", "starting_structure": "a measured one from the Crystallography Open Database"}, "values": {"filled_shells": {"Th 6d": {"electrons_per_atom": 2.8, "centre_eV": -2.3, "lower_mark_eV": -7.1, "upper_mark_eV": -0.7}, "Th 5f": {"electrons_per_atom": 0.4, "centre_eV": -1.82, "lower_mark_eV": -5.2, "upper_mark_eV": -0.4}, "Ga 4s": {"electrons_per_atom": 0.9, "centre_eV": -7.37, "lower_mark_eV": -9.4, "upper_mark_eV": -3.9}, "Ga 4p": {"electrons_per_atom": 2.2, "centre_eV": -3.02, "lower_mark_eV": -7.4, "upper_mark_eV": -1.1}}, "states_at_the_fermi_level_per_eV_per_atom": 0.13, "mean_states_per_eV_per_atom_in_ranges_from_the_fermi_level": {"−1.5 to 0 eV": 0.6, "−0.3 to 0 eV": 0.14, "0 to 0.3 eV": 0.3, "0 to 1.5 eV": 0.82}, "shares_at_the_fermi_level_percent": {"Th 6d": 43, "Th 5f": 26, "Ga 4p": 24, "Ga 4s": 4, "the rest": 2}, "states_at_the_fermi_level_per_eV_per_atom_of_its_element": {"Th 6d": 0.17, "Th 5f": 0.1, "Ga 4s": 0.008, "Ga 4p": 0.048}}, "ground_state": {"method": "r²SCAN", "program": "our DFT code", "energy_above_hull_meV_per_atom": 0, "magnetic_order": "none"}, "notes_on_the_results": {"notes": ["Within 1.5 eV of the Fermi level the density of states, per eV and atom and averaged over about 0.1 eV, is highest (1.70) at −1.25 eV. It stays above half of that from −1.48 to −1.02 eV. Within 1.5 eV of the Fermi level it is lowest (0.074) at −0.05 eV."]}, "run_times": {"this_property": ["Our DFT code, r²SCAN single point with density of states (6 atoms, 9×9×9 k-mesh, 16×16×16 k-mesh for the density of states): 15 s on 16 vCPUs (AMD EPYC)."]}}